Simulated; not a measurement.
{"formula": "BaEuAl4O8", "space_group": "P-31m", "property": "electric field gradients and quadrupole couplings", "method": {"name": "r²SCAN", "program": "dft", "known_error": "In our tests on 74 crystals, none a known magnet or with a U, 83 quadrupole couplings lay typically 10% from the measured ones, but small ones can be far off, and in four salts with nearly degenerate d orbitals Fe's Mössbauer splittings were mostly 1.6 to 3 times too large."}, "notes": ["The gradients are for atoms at rest. Vzz is the tensor's principal value of largest size. A coupling is the size of eQVzz/h, for the isotope's tabulated quadrupole moment Q (Stone, IAEA, INDC(NDS)-0833, 2021). A site's number counts its element's sites in the structure's order.", "Spin–orbit coupling is left out, which can move the gradients at and beside Eu. In our tests it moved some heavy elements' by next to nothing, and Bi's in Bi₂Se₃ by over half.", "We haven't compared a gradient at Eu with measurement, so the known error doesn't cover it.", "The gradients are those of the magnetic state, whose order, uneven filling of the orbitals or slight distortion can give a site a gradient or an asymmetry that the structure's symmetry forbids. Where it makes a site's atoms differ, the largest is given. An NQR line leaves out the hyperfine field of that order, which would split it.", "The remaining notes are on the crystal's structure and ground state.", "r²SCAN can make the volume of a compound of divalent Eu 5% too small.", "r²SCAN puts europium's filled 4f states too high, so the real gap may be much wider than r²SCAN's.", "r²SCAN can choose the wrong magnetic order, or give one to a crystal that really has none."], "caution": "The crystal's structure or ground state is in some doubt; see the notes after the results.", "values": {"sites": {"Ba": {"Vzz_1e21_V_per_m2": 1.31, "asymmetry": 0.0, "isotope": "137Ba", "quadrupole_coupling_size_MHz": 7.47, "highest_NQR_line_MHz": 3.73}, "Eu": {"Vzz_1e21_V_per_m2": -12.2, "asymmetry": 0.0, "isotope": "151Eu", "quadrupole_coupling_size_MHz": 266, "highest_NQR_line_MHz": 79.7}, "Al": {"Vzz_1e21_V_per_m2": 0.46, "asymmetry": 0.0, "Vzz_axis": "along c (towards a neighbouring O)", "isotope": "27Al", "quadrupole_coupling_size_MHz": 1.62, "highest_NQR_line_MHz": 0.486}, "O1": {"Vzz_1e21_V_per_m2": 3.77, "asymmetry": 0.0, "isotope": "17O", "quadrupole_coupling_size_MHz": 2.33, "highest_NQR_line_MHz": 0.7}, "O2": {"Vzz_1e21_V_per_m2": 2.63, "asymmetry": 0.72, "isotope": "17O", "quadrupole_coupling_size_MHz": 1.63, "highest_NQR_line_MHz": 0.452}}}, "structure": {"cell": {"a": 5.274, "c": 7.881}, "sites": [["Ba", "1a", 0, 0, 0], ["Eu", "1b", 0, 0, 0.5], ["Al", "4h", "1/3", "2/3", 0.2218], ["O", "2c", "1/3", "2/3", 0], ["O", "6k", 0.3631, 0, 0.2877]], "relaxed_in": "r²SCAN", "starting_structure": "a calculated one, made by putting other elements into a structure from the Materials Project or the Crystallography Open Database and relaxing it with the learned potential PET-OMat"}, "ground_state": {"method": "r²SCAN", "program": "dft", "energy_above_hull_meV_per_atom": 17, "magnetic_order": "ferromagnetic", "kind_of_order_is_decided_in_this_method": false}, "notes_on_the_results": {"notes": ["By Löwdin's projections, Al's p orbital along the axis of Vzz holds 0.40 electrons, and the two across it 0.42 each on average. These counts move charge from anions to cations, so they compare only between sites with like neighbours, and to about 0.03 electron. In our tests an imbalance of under 0.2 electron followed the gradient poorly.", "The remaining notes are on the crystal's structure and ground state.", "The crystal lies 17 meV per atom above another structure of this formula, one built by analogy with a form of BaSrAl₄O₈, in space group Imm2.", "The magnetic order is undecided, since the lowest states are too close to rank with confidence.", "The gap depends on the order: in r²SCAN and on the same k-points, another state, with opposed spins and no net moment, has a gap that is 0.06 eV wider."]}, "run_times": {"this_property": ["r²SCAN single point with electric field gradients (14 atoms, 192 k-points, spin-polarised): 45 s on 4 vCPUs (Intel Xeon).", "r²SCAN single point (14 atoms, 192 k-points, spin-polarised): 50 s on 4 vCPUs (Intel Xeon).", "Together these used 6.3 vCPU-minutes."]}}